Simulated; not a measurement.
{"formula": "BiIrSe", "space_group": "P2_13", "property": "point defect", "of": {"defect": "Bi vacancy"}, "method": {"name": "r²SCAN supercell at one k-point, searched from several starting structures in PBEsol, corrected for its size, and set against HSE06's band edges", "program": "VASP 6.6.1, with our DFT code for the band edges and the permittivity, and pydefect 0.10.1 for the correction", "known_error": "This sort of defect wasn't checked systematically, but donors' levels deeper than 0.1 eV were 0.4 eV from measured ones on average, and anion vacancies' 0.6 eV; formation energies were 0.5 eV off for Schottky and Frenkel pairs, nearly all in halides, and a like calculation of neutral oxygen vacancies was 0.8 eV off."}, "notes": ["This method has missed carriers that trap themselves on low-spin Co in its oxides, so it may miss one on Ir here, and a level near a band edge may in truth be deeper.", "The remaining notes are on the crystal's structure and ground state.", "Without spin–orbit coupling, the gap in r²SCAN of a compound of Pb, Bi or Po can be far wider than the real one, as it is in PbTe and Bi₂Te₃.", "With spin–orbit coupling a gap in r²SCAN is usually too narrow, so it needn't be nearer the real one than the gap without."], "caution": "Some of these results are doubtful; see the notes after them.", "values": {"host_band_gap_eV": 1.18, "stable_charges": null, "transition_levels": [{"charges": "+1/0", "above_valence_band_eV": 0.59, "below_conduction_band_eV": 0.59}, {"charges": "0/-1", "above_valence_band_eV": 0.95, "below_conduction_band_eV": 0.22}], "formation_energy_with_fermi_level_at_valence_band_top_eV": {"+3": 3.24, "+2": 3.08, "+1": 3.02, "0": 3.61, "-1": 4.56}, "formation_energy_with_fermi_level_in_mid_gap_eV": 3.61, "growth_for_these_energies": {"favours_the_defect": "most", "chemical_potentials_from_elements_at_0_K_eV": {"Bi": -0.34}, "in_equilibrium_with": ["elemental Ir", "solid IrSe₂ from the Materials Project"]}, "opposite_growth": {"chemical_potentials_from_elements_at_0_K_eV": {"Bi": 0.0}, "in_equilibrium_with": ["elemental Bi"], "adds_to_formation_energy_eV": 0.34}, "unpaired_electrons": {"+1": 0, "0": 1, "-1": 2}, "capture_of_a_carrier": {"charge_before": 1, "captures": "electron", "zero_phonon_line_eV": 0.59, "relaxation_energy_eV": 0.06, "mean_phonon_energy_meV": null, "huang_rhys_factor": null, "classical_barrier_to_nonradiative_capture_eV": null, "emission_peak_if_radiative_eV": 0.53, "emission_width_at_300_K_eV": 0.13}}, "structure": {"cell": {"a": 6.345}, "sites": [["Bi", "4a", 0.3703, 0.3703, 0.3703], ["Ir", "4a", 0.0132, 0.0132, 0.0132], ["Se", "4a", 0.6208, 0.6208, 0.6208]], "relaxed_in": "r²SCAN", "starting_structure": "a calculated one from the Materials Project"}, "ground_state": {"method": "r²SCAN", "program": "our DFT code", "energy_above_hull_meV_per_atom": 0, "magnetic_order": "none"}, "notes_on_the_results": {"notes": ["Charges from +3 to −3 were calculated, in a supercell of 48 atoms whose images lie 11.0 Å apart. There, at one mean-value k-point, away from Γ, VASP relaxed 23 defect structures with PBEsol, and then, with r²SCAN, the best at each charge that the defect held. A relaxation stops, often at its first step in the second functional, once it is predicted to gain under 4 meV more in the first or 8 meV in the second, and that gain is counted. One that runs out of steps may have up to 50 meV left. The size correction (after Kumagai and Oba) uses a static permittivity of 27.", "Aligned by the mean electrostatic potential, HSE06's valence-band top lies 0.25 eV below r²SCAN's, and its conduction-band bottom 0.14 eV above r²SCAN's, whose gap is 0.78 eV with the supercell's settings. These values leave out spin–orbit coupling, which narrows the ground state's gap by 0.16 eV. Unless it is said below, a deep level stays put while those edges move, so its depth changes by that edge's shift.", "At a charge of −1 the electron has a wide orbital made of the band's own states, so that electron's energy is counted from the conduction-band bottom, and moves with it from r²SCAN to HSE06.", "At a charge of +1, its 3 nearest Ir (at first 2.70 Å away) move about 0.15 Å outwards, and its nearest Se (at first 2.75 Å away) moves about 0.3 Å inwards. At a charge of 0, with one unpaired electron and 54% of the atoms' spin on two Ir, its 3 nearest Ir (at first 2.70 Å away) move about 0.1 Å outwards, and its nearest Se (at first 2.75 Å away) moves about 0.25 Å inwards. At a charge of −1, with two unpaired electrons and 61% of the atoms' spin on two Ir, its 3 nearest Ir (at first 2.70 Å away) move about 0.1 Å outwards, and its nearest Se (at first 2.75 Å away) moves about 0.25 Å inwards.", "At a charge of +1 the defect can capture an electron from the conduction-band bottom, which frees 0.59 eV. The atoms then move, by 1.5 amu^½ Å in mass-weighted distance, and give 0.06 eV to phonons, so the emission peaks at 0.53 eV. They relax too little within the cell for the phonons' energy to be told from noise, but by a classical estimate the band is 0.13 eV wide at half its height at 300 K. As it came, that energy is 16 meV, for a Huang–Rhys factor of 3.6, which is only for information. The two states' parabolas cross 1.2 eV up, which is the classical barrier to capture without light. Any error in HSE06's gap passes into these energies. With so little relaxation the barrier can't be told from noise either. In our tests in GaN, this method's emission peaks were 0.15 to 0.9 eV too low.", "These further numbers aren't settled. A state at a charge of −2 isn't counted, since a carrier is too loosely held for this method to be trusted on its energy. If it is counted, then by r²SCAN's own states, at +3, +2, +1, 0, −1, −2 and −3, (−1/−2) lies 0.08 eV below the conduction-band bottom. A carrier in a wide orbital is counted from its band edge there, and moves with it from r²SCAN to HSE06. The energy of so spread an electron depends on the cell. At its one k-point, the perfect crystal's lowest empty level lies 0.26 eV above the conduction-band bottom.", "A separate search, for the crystal's doping limits, found this defect lower, with a formation energy at the valence-band top of 5.44 eV at a charge of −2. So which charges are stable isn't settled, nor is any level or energy that this undercuts.", "These numbers aren't settled, and are only for information. The charges that came out stable are +1, 0 and −1.", "With the Fermi level at the valence-band top, the formation energy is 7.12 eV at a charge of −3. By these runs that charge is never stable, and in a larger cell the defect may not keep it.", "At a charge of +3 and +2, where it isn't stable, the last carriers may be the band's own, which only so small a cell holds near the defect. Each charge's spin was chosen in PBEsol, at a k-point that splits degenerate levels, so a higher one may be the true one."]}, "run_times": {"this_property": ["Our DFT code, HSE06 single point with band energies (12 atoms, 54 k-points, bands at 4 k-points): 85 s on 16 vCPUs (AMD EPYC).", "Our DFT code, HSE06 single point (12 atoms, 54 k-points): 32 s on 16 vCPUs (AMD EPYC).", "Our DFT code, r²SCAN single point with band energies (12 atoms, 5×5×5 k-mesh, bands at 4 k-points): 17 s on 4 vCPUs (AMD EPYC).", "Our DFT code, r²SCAN DFPT Γ-point phonons, permittivity and Born charges with their ground state (12 atoms, 5×5×5 k-mesh, further k-points of its own for the field's response): 78 s on 16 vCPUs (AMD EPYC).", "pydefect, finite-size charge corrections, 27 runs: 2 to 3 s each on 4 vCPUs, summing to 56 s.", "Its runs, timed or not, include those on the perfect crystal, and any on an element, but not those behind its hull of competing phases."]}}